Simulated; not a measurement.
{"formula": "Tl3NpF7", "space_group": "Cm", "property": "magnetic ground state among collinear orders", "method": {"name": "r²SCAN+U (U = 1 eV on Np)", "program": "dft", "known_error": "Our tests don't give its error for the magnetic order of a compound of Np or Pu, and it can choose the wrong order, or give one to a crystal that really has none."}, "notes": ["The moments are spins alone, and a site's is that within a sphere whose radius is about 0.4 of its atom's shortest bond.", "The values with spin–orbit coupling rest on a further run, with no atom moved and the spins started along c. All the others leave it out. A small change in an actinide's spin doesn't show that the coupling matters little.", "The moments on neptunium are the spins alone, without the orbital moment, which opposes the spin and is usually as large or larger. The real moments on neptunium, and their order, may be quite different, or they may vanish.", "With spin–orbit coupling a gap in r²SCAN+U is usually too narrow, so it needn't be nearer the real one than the gap without."], "caution": "Some of these results are doubtful; see the notes after them.", "values": {"magnetic_order": "ferromagnetic", "kind_of_order_is_decided_in_this_method": false, "net_moment_μB_per_formula_unit": 3.0, "magnetisation_T": 0.16, "site_moments_μB": {"Np": 2.58}, "with_spin_orbit": {"sizes_of_spin_moments_μB": {"Np": 2.46}, "net_spin_moment_μB_per_formula_unit": 2.87}, "without_it_on_the_same_k_points": {"sizes_of_spin_moments_μB": {"Np": 2.58}, "net_spin_moment_μB_per_formula_unit": 3.0}, "list_of_orders": [{"order": "spins opposed in all of the Np–Np pairs at 6.01 Å and all at 7.06 Å", "energy_meV_per_magnetic_atom": -0.1}, {"order": "spins opposed in half of the Np–Np pairs at 6.01 Å and all at 7.06 Å", "energy_meV_per_magnetic_atom": 0.0}, {"order": "spins opposed in none of the Np–Np pairs at 6.01 Å and all at 7.06 Å", "energy_meV_per_magnetic_atom": 0.0}, {"order": "parallel spins", "energy_meV_per_magnetic_atom": 0}]}, "structure": {"cell": {"a": 8.567, "b": 8.425, "c": 7.056, "beta": 118.47}, "sites": [["Tl", "2a", 0, 0, 0], ["Tl", "4b", -0.005, 0.2456, 0.524], ["Np", "2a", 0.5433, 0, 0.0601], ["F", "2a", 0.3977, 0, 0.2495], ["F", "2a", 0.6345, 0, 0.8127], ["F", "2a", 0.8545, 0, 0.2354], ["F", "4b", 0.1383, 0.2755, 0.2572], ["F", "4b", 0.3585, 0.1755, 0.8408]], "relaxed_in": "r²SCAN+U (U = 1 eV on Np)", "starting_structure": "a calculated one from the Alexandria database"}, "ground_state": {"method": "r²SCAN+U", "program": "dft", "energy_above_hull_meV_per_atom": 3}, "notes_on_the_results": {"notes": ["By their coarse meshes of k-points, the list's energies can be several meV off.", "The lowest orders that were compared lie within 1 meV per magnetic atom of each other, so in this method the crystal would order only below about 10 K, if at all, unless other pairs of spins couple more strongly.", "The magnetic order is undecided, since the lowest states are too close to rank with confidence. One of them has opposed spins and no net moment, and the values are for another.", "This is the lowest state found from seven collinear starts. The list's distances and energies, per Np, are from rougher runs with fewer k-points, on the structure relaxed from parallel spins. With the full k-points, and relaxed only where that promised a gain, the best other state lies within 0.1 meV per Np of it. The gap depends on the order: in r²SCAN+U and on the same k-points, another state, with opposed spins and no net moment, has a gap that is 0.09 eV wider. The list leaves out further states, from 0.0 up.", "The electrons with a U may settle in several states, and this is the lowest that a search found in this cell. A run that starts from free atoms' orbitals, with high parallel spins, ends instead in another insulating state. That lies 12 meV per atom above the lowest state that a search of the orbitals finds, with both on a starting guess that a learned potential had relaxed and DFT hadn't."]}}